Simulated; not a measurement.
{"formula": "Ba2Ge", "space_group": "Pnma", "property": "band gap", "method": {"name": "HSE06, without phonons or spin–orbit coupling, but for the values that name the coupling", "program": "dft"}, "notes": ["The change that spin–orbit coupling makes to the gap is from HSE06 made self-consistent with it."], "values": {"band_gap_eV": 0.31, "gap_type": "direct", "valence_top_at": "Γ", "conduction_bottom_at": "Γ", "least_direct_gap_eV": 0.31, "band_gap_with_spin_orbit_eV": 0.32, "least_direct_gap_with_spin_orbit_eV": 0.32}, "structure": {"cell": {"a": 8.485, "b": 5.443, "c": 10.143}, "sites": [["Ba", "4c", 0.0174, 0.25, 0.1717], ["Ba", "4c", 0.1466, 0.25, 0.5846], ["Ge", "4c", 0.2491, 0.25, 0.9017]], "relaxed_in": "r²SCAN", "starting_structure": "a measured one from the Crystallography Open Database"}, "ground_state": {"method": "r²SCAN", "program": "dft", "energy_above_hull_meV_per_atom": 0, "band_gap_eV": 0.19, "magnetic_order": "none"}, "notes_on_the_results": {"on_the_method": {"known_error": "In our tests on 27 semiconductors to which it gave under 1 eV, HSE06 missed the measured gap by 0.2 eV on average."}}, "run_times": {"this_property": ["HSE06 single point with band energies, 2 runs (12 atoms, 32 k-points): 1.7 min (bands at 2 k-points) and 2.0 min (bands at 4 k-points) on 32 vCPUs (Intel Xeon).", "HSE06 single point with band energies, 3 runs (12 atoms, 12 k-points): from 71 s to 2.1 min (both of those: bands at 5 k-points) on 16 vCPUs (AMD EPYC), summing to 5.0 min.", "r²SCAN+SOC single point with band energies (12 atoms, 45 k-points, with a search for the band edges): 4.8 min on 16 vCPUs (AMD EPYC).", "HSE06+SOC single point (12 atoms, 12 k-points): 10 min on 16 vCPUs (AMD EPYC).", "HSE06+SOC single point with band energies, 2 runs (12 atoms, 12 k-points, bands at 5 k-points): 3.5 to 3.7 min each on 32 vCPUs (AMD EPYC).", "Together these used 11 vCPU-hours."]}}